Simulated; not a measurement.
{"formula": "CaThV2O8", "space_group": "I-4m2", "property": "band gap", "method": {"name": "HSE06, without phonons or spin–orbit coupling, but for the values that name the coupling", "program": "dft"}, "notes": ["The change that spin–orbit coupling makes to the gap is from HSE06 made self-consistent with it."], "structure": {"cell": {"a": 7.279, "c": 6.424}, "sites": [["Ca", "2a", 0, 0, 0], ["Th", "2c", 0, 0.5, 0.25], ["V", "2b", 0, 0, 0.5], ["V", "2d", 0, 0.5, 0.75], ["O", "8i", 0.1834, 0, 0.6657], ["O", "8i", 0.3215, 0, 0.0768]], "relaxed_in": "r²SCAN", "starting_structure": "a calculated one, made by putting other elements into a structure from the Materials Project or the Crystallography Open Database and relaxing it with the learned potential PET-OMat"}, "values": {"band_gap_eV": 4.56, "gap_type": "direct", "valence_top_at": "Γ", "conduction_bottom_at": "Γ", "least_direct_gap_eV": 4.56, "band_gap_with_spin_orbit_eV": 4.57, "least_direct_gap_with_spin_orbit_eV": 4.57}, "ground_state": {"method": "r²SCAN", "program": "dft", "energy_above_hull_meV_per_atom": 0, "band_gap_eV": 3.44, "band_gap_with_spin_orbit_eV": 3.44, "magnetic_order": "none"}, "notes_on_the_results": {"on_the_method": {"known_error": "In our tests on 35 oxides of early transition metals to which it gave over 4 eV, HSE06's gap was always wider than the measured one, mostly an edge of absorption, by 1.0 eV on average."}}, "run_times": {"this_property": ["HSE06 single point with band energies, 2 runs (12 atoms, 3×3×3 k-mesh): 9 s (bands at 1 k-point) and 15 s (bands at 5 k-points) on 16 vCPUs (Intel Xeon).", "HSE06+SOC single point with band energies (12 atoms, 3×3×3 k-mesh, bands at 1 k-point): 59 s on 16 vCPUs (Intel Xeon).", "Together these used 22 vCPU-minutes."]}}